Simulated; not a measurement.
{"formula": "Mg4Cu3Au", "space_group": "P4/mmm", "property": "relaxed structure and formation energy", "method": {"name": "r²SCAN", "program": "dft", "known_error": "On alloys and other crystals with few anions or none in our tests, it missed measured formation enthalpies by 0.05 eV per atom and volumes by 1.5% on average. Its competing phases and elements may have used any of our builds. Put on one zero, their energies agreed within 0.13 meV per atom in nine of ten, but about one magnetic run in fifty ended in another state."}, "notes": ["A learned potential took the relaxation's first steps, and DFT finished it. No distortion of lower symmetry was looked for, except any that an order of spins or orbitals brings, so the crystal may be unstable against one.", "The values with spin–orbit coupling rest on a further run, with no atom moved. All the others leave it out.", "The hull is built from a list of measured and predicted phases of these elements, in the same method. Most of those were relaxed by a learned potential and then loosely by DFT, which in a few left the potential's cell as it was.", "In our tests the cohesive energies of 22 transition metals missed by 0.4 eV per atom on average, and a compound carries its elements' errors in proportion.", "The states at the Fermi level are averaged over about 0.1 eV.", "A label such as Cu1 counts that element's sites, in the structure's order.", "The formation energy is relative to hcp Mg, fcc Cu and fcc Au.", "Our list of phases has no other structure of this formula, so none was compared."], "structure": {"cell": {"a": 4.45, "c": 6.374}, "sites": [["Mg", "4i", 0, 0.5, 0.244], ["Cu", "1a", 0, 0, 0], ["Cu", "1b", 0, 0, 0.5], ["Cu", "1c", 0.5, 0.5, 0], ["Au", "1d", 0.5, 0.5, 0.5]], "relaxed_in": "r²SCAN", "before_relaxation": {"source": "a calculated one from the Alexandria database", "space_group": "P4/mmm", "cell": {"a": 4.482, "c": 6.471}, "sites": [["Mg", "4i", 0, 0.5, 0.244], ["Cu", "1a", 0, 0, 0], ["Cu", "1b", 0, 0, 0.5], ["Cu", "1c", 0.5, 0.5, 0], ["Au", "1d", 0.5, 0.5, 0.5]]}}, "values": {"formation_energy_eV_per_atom": -0.203, "energy_above_hull_meV_per_atom": 72, "cohesive_energy_eV_per_atom": 2.95, "band_gap_eV": 0.0, "states_at_fermi_level_per_eV_per_atom": 0.28, "unenhanced_sommerfeld_coefficient_mJ_per_K2_per_mol_of_atoms": 0.65, "density_g_per_cm3": 6.38, "volume_Å3_per_atom": 15.78, "magnetic_order": "none", "formation_energy_with_spin_orbit_eV_per_atom": -0.208, "band_gap_with_spin_orbit_eV": 0.0, "states_at_fermi_level_with_spin_orbit_per_eV_per_atom": 0.28, "dimensions_of_bonding": 3, "is_polar": false, "nearest_neighbours_Å": {"Mg–Cu": 2.71, "Mg–Au": 2.76}, "neighbours": {"Mg": "6 Cu (4 at 2.71 and 2 at 2.76 Å), 2 Au at 2.76 Å and 5 Mg (1 at 3.11 and 4 at 3.15 Å)", "Cu1": "8 Mg at 2.71 Å and 6 Cu (4 at 3.15 and 2 at 3.19 Å)", "Cu2": "8 Mg at 2.76 Å, 4 Au at 3.15 Å and 2 Cu at 3.19 Å", "Cu3": "8 Mg at 2.71 Å, 4 Cu at 3.15 Å and 2 Au at 3.19 Å", "Au": "8 Mg at 2.76 Å and 6 Cu (4 at 3.15 and 2 at 3.19 Å)"}, "lowest_mixture_of_other_formulas": [{"formula": "MgCu2", "space_group": "Fd-3m", "share_of_atoms": 0.562, "formation_energy_eV_per_atom": -0.126, "structure_is_from": "the Materials Project"}, {"formula": "Mg3Au", "space_group": "P-3c1", "share_of_atoms": 0.25, "formation_energy_eV_per_atom": -0.434, "structure_is_from": "the Materials Project"}, {"formula": "Mg2Au", "space_group": "Pnma", "share_of_atoms": 0.188, "formation_energy_eV_per_atom": -0.512}], "energy_above_that_mixture_meV_per_atom": 72}, "notes_on_the_results": {"notes": ["No lower state came from starting with parallel spins."]}, "run_times": {"relaxation_and_ground_state": ["The learned potential PET-MAD, first guess at the structure, which DFT may not use (8 atoms): 13 s on 4 vCPUs (AMD EPYC).", "r²SCAN single point, 5 runs (8 atoms): from 7 s (256 k-points, light settings) to 15 s (720 k-points) on 4 vCPUs (AMD EPYC), summing to 51 s.", "r²SCAN relaxation (8 atoms, 294 k-points, 9 steps): 19 s on 4 vCPUs (AMD EPYC).", "r²SCAN relaxation (8 atoms, 720 k-points, 6 steps): 12 s on 16 vCPUs (AMD EPYC).", "r²SCAN single point with band energies (8 atoms, 384 k-points, bands at 186 k-points): 17 s on 4 vCPUs (AMD EPYC).", "r²SCAN single point with density of states (8 atoms, 245 k-points, 1,960-point k-mesh for the density of states): 15 s on 4 vCPUs (AMD EPYC).", "r²SCAN+SOC single point with density of states (8 atoms, 245 k-points, 1,960-point k-mesh for the density of states): 18 s on 16 vCPUs (AMD EPYC).", "Together these used 16 vCPU-minutes."]}}